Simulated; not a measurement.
{"material": "amorphous SiO₂/largely crystalline HfO₂ with an oxide layer of 50% Ge and 50% Mo", "family": "dipole layers between amorphous silica and largely crystalline hafnia", "design": {"dopant": "Mo", "codopant": "Ge", "share": 50}, "added_cations_1e14_per_cm2": {"Ge": 3.63, "Mo": 3.63}, "method": "Learned potentials made this structure. NEP89 quenched the two films, and PET-MAD relaxed them, and then, with every mass set to 25 u, melted the middle of the stack at 5000 K, held it at 3200 K for 4.5 ps, cooled it to 1400 K in 9 ps and then to 100 K, and relaxed it. r²SCAN at 500 eV (PAW, Γ point, dipole correction) then relaxed it for up to 12 steps, towards 0.12 eV/Å. Atoms tagged 0 stayed where the potentials put them, and those tagged 2 moved as one body. The undoped stacks' and crystalline oxides' values were calculated beforehand in the DFT code, with the same PAW files. A threshold shift is the vacuum step of a blank, which is the same stack with a layer of HfO₂, less this stack's.", "check_against_measurements": "This method missed its check: for six elements, differences between mean shifts were 0.32 V off, where 0.25 was allowed and predicting no change gives 0.44. That supports a large change's direction, and not its size. The other quantities are unchecked. No measured shift was compared for Ge. No measured shift was compared for Mo.", "limits": "There is no silicon channel, gate metal or fixed charge, and the layer was put at the interface by hand. The potentials have no explicit long-range electrostatics. PET-MAD's energies favour large dipoles more than r²SCAN's do, so it probably exaggerates differences between layers. The slab's free faces can set its gap. The melt's height is fixed by an assumed volume for each oxide, which the added thickness mostly repeats.", "note": "This is one small glass. Its step scatters from glass to glass by 0.6 to 1.2 V, depending on the layer, so only the mean of many is a prediction. A state's shares are as the DFT code divides it among the atoms, and another division would give other shares.", "zero_of_the_shifts": "The blank only adds HfO₂ to HfO₂, which should shift nothing, yet its vacuum step lies 0.26 ± 0.05 V from that of the stack with no layer, for an unknown cause. So the zero of these shifts is unsure by about that much, and those from the blank were mostly more negative than the measured ones.", "threshold_shift_of_all_cells_V": {"mean": -0.362, "standard_error": 0.067, "cells": 127, "mean_from_the_stack_with_no_layer": -0.097}, "r2SCAN": {"vacuum_step_hafnia_less_silica_eV": -1.784, "slab_gap_eV": 2.485, "highest_filled_state_shares": {"O": 0.96, "Si": 0.0, "Hf": 0.0, "Mo": 0.02, "Ge": 0.01}, "lowest_empty_state_shares": {"O": 0.38, "Si": 0.0, "Hf": 0.05, "Mo": 0.57, "Ge": 0.0}, "threshold_shift_V": 0.161, "largest_force_left_eV_per_angstrom": 1.546, "dopants": {"Ge": {"effective_coordination_number": 3.97, "oxygen_bond_angstrom": 1.777, "share_of_its_oxygens_on_Si": 0.12, "share_of_its_oxygens_on_Hf": 0.5}, "Mo": {"effective_coordination_number": 4.21, "oxygen_bond_angstrom": 1.817, "share_of_its_oxygens_on_Si": 0.17, "share_of_its_oxygens_on_Hf": 0.39}}, "Si_O_Si_bridges": 45, "oxygens_on_one_Si": 6, "O_O_bonds": 0}, "structure_from_the_learned_potentials": {"cell_angstrom": [10.5, 10.5, 30.0], "elements": "O Si O Si O O O Si Si Si Si O O O O O O O Si O O O O O O O O Si Si O O O Si Si Si Si O O O O O Si O Si Si O O Si O O O Si Si Si O O Si O O O O O O O O O O Si Si O O Si O O O O Hf O Hf O Hf O O O O O O O Hf O O O O Hf O Hf Hf Hf Hf Hf O O O O O O O O Hf Hf O O O O O O O O Hf Hf O O Hf O Hf O O Hf O Hf O Hf O O Hf O Hf O Hf Hf O Hf O O O O Mo O O O Ge Mo O O O Mo Ge O O O O O Ge Ge O O O O Mo O O O", "tags": "1110001101110111100011001101110100101100111100011110000000010000010000011221121111111212211212212211222212111121112221121222222221121121221211221111111111111111111111111111", "positions_angstrom": [[8.76, 6.294, 11.951], [2.91, 1.703, 12.391], [6.596, 2.528, 9.978], [8.991, 2.382, 6.417], [5.299, 9.043, 7.316], [9.316, 6.219, 5.331], [1.975, 0.958, 13.506], [9.445, 1.963, 11.028], [4.609, 7.704, 7.899], [1.392, 3.679, 11.22], [7.229, 3.832, 10.716], [1.784, 9.604, 9.809], [9.418, 9.768, 7.678], [10.116, 6.181, 14.509], [7.19, 5.119, 9.723], [0.68, 10.045, 16.877], [4.249, 5.244, 9.744], [3.86, 3.095, 8.204], [1.38, 1.75, 6.776], [6.755, 5.609, 5.323], [2.54, 3.277, 12.294], [4.668, 7.721, 9.523], [10.026, 8.776, 5.33], [5.055, 3.831, 6.064], [6.724, 4.415, 12.133], [8.859, 1.087, 9.806], [8.08, 2.36, 7.771], [4.76, 6.544, 10.653], [10.199, 6.095, 11.227], [0.806, 7.32, 11.299], [10.437, 7.407, 7.528], [8.764, 3.416, 10.995], [5.292, 5.45, 5.997], [2.692, 6.386, 6.348], [2.49, 0.54, 9.428], [8.342, 5.941, 8.957], [6.172, 6.797, 11.493], [9.797, 5.763, 9.682], [0.071, 2.704, 6.689], [8.96, 0.892, 5.712], [1.942, 4.099, 9.764], [0.895, 10.273, 13.709], [0.511, 4.855, 11.857], [0.75, 8.898, 10.862], [9.948, 10.167, 6.18], [8.339, 5.241, 7.516], [8.464, 3.611, 5.498], [7.514, 1.538, 9.023], [8.993, 1.049, 12.277], [0.65, 9.77, 12.19], [4.417, 1.466, 12.92], [4.161, 2.634, 6.682], [5.199, 0.071, 7.831], [8.218, 5.172, 5.897], [0.951, 0.298, 6.178], [2.693, 2.35, 6.01], [10.4, 7.28, 5.898], [2.547, 5.174, 7.441], [3.906, 0.121, 8.809], [9.899, 8.898, 10.007], [8.208, 7.57, 8.797], [5.4, 6.366, 7.364], [3.919, 6.022, 5.314], [6.625, 0.3, 8.538], [1.715, 1.569, 8.339], [2.824, 1.203, 10.853], [4.995, 1.237, 6.705], [9.597, 8.398, 8.528], [3.162, 4.442, 8.769], [3.12, 7.67, 7.242], [1.366, 6.71, 5.496], [7.231, 5.965, 12.443], [0.219, 2.898, 21.11], [1.826, 9.764, 24.682], [1.827, 6.266, 24.686], [2.33, 6.595, 14.003], [1.341, 4.573, 20.651], [1.824, 2.763, 24.683], [4.457, 4.46, 20.415], [8.913, 5.979, 19.204], [4.17, 0.875, 20.537], [7.762, 8.033, 20.103], [2.82, 3.157, 20.651], [5.487, 6.25, 21.001], [3.222, 9.056, 17.503], [4.231, 4.516, 22.673], [5.249, 7.846, 19.022], [9.481, 4.522, 22.672], [2.977, 8.015, 24.258], [2.978, 9.607, 20.369], [0.33, 6.273, 21.082], [9.484, 8.014, 22.673], [10.402, 9.822, 20.965], [2.974, 1.014, 24.255], [6.752, 1.017, 22.869], [9.831, 7.888, 20.338], [0.391, 9.764, 23.153], [5.642, 6.266, 23.157], [4.015, 7.808, 20.575], [6.842, 6.458, 19.095], [9.478, 1.02, 22.67], [1.506, 4.516, 22.868], [9.517, 9.768, 24.621], [9.515, 2.768, 24.622], [2.976, 5.966, 20.4], [9.519, 6.266, 24.628], [5.454, 2.683, 20.93], [3.736, 6.611, 11.914], [1.808, 9.786, 18.636], [9.83, 1.222, 20.426], [6.756, 4.517, 22.867], [8.718, 8.909, 13.238], [5.433, 9.707, 21.018], [5.543, 0.886, 19.142], [4.227, 1.015, 22.672], [7.078, 6.265, 24.686], [4.268, 9.767, 24.63], [0.806, 8.164, 19.087], [6.794, 2.52, 19.09], [8.223, 1.016, 24.254], [0.741, 1.236, 19.01], [4.268, 6.263, 24.626], [8.227, 8.015, 24.257], [1.511, 8.015, 22.867], [2.974, 4.513, 24.257], [7.075, 2.768, 24.684], [6.758, 8.014, 22.868], [5.638, 2.767, 23.156], [7.077, 9.764, 24.683], [4.878, 8.798, 16.517], [4.713, 7.538, 14.917], [5.639, 9.765, 23.158], [6.977, 6.738, 17.143], [1.377, 6.784, 16.59], [0.388, 2.766, 23.154], [7.635, 1.919, 14.337], [8.225, 4.516, 24.256], [1.502, 1.015, 22.866], [6.804, 9.714, 19.349], [0.39, 6.267, 23.157], [6.145, 4.509, 19.162], [8.313, 6.376, 15.694], [4.233, 8.021, 22.676], [4.265, 2.765, 24.625], [7.78, 10.184, 15.484], [10.062, 0.218, 14.52], [9.457, 9.883, 16.714], [9.052, 1.215, 16.926], [9.418, 8.136, 15.938], [9.063, 4.789, 16.702], [3.786, 7.485, 13.437], [8.211, 10.493, 13.553], [6.602, 2.369, 17.131], [4.782, 10.353, 15.311], [3.127, 1.161, 18.709], [0.961, 7.207, 15.018], [4.825, 10.415, 13.587], [0.502, 2.306, 11.03], [8.753, 3.122, 19.146], [1.857, 2.533, 16.626], [3.51, 3.878, 18.396], [7.234, 6.188, 14.044], [9.469, 4.517, 18.356], [7.57, 1.534, 15.979], [1.428, 8.987, 14.58], [7.908, 0.882, 19.93], [6.419, 9.557, 17.475], [3.805, 9.163, 12.857], [2.191, 2.674, 18.256], [6.471, 10.209, 13.002], [0.737, 4.186, 18.723], [8.971, 9.454, 18.363]]}, "structure_after_r2SCAN": {"cell_angstrom": [10.5, 10.5, 30.0], "elements": "O Si O Si O O O Si Si Si Si O O O O O O O Si O O O O O O O O Si Si O O O Si Si Si Si O O O O O Si O Si Si O O Si O O O Si Si Si O O Si O O O O O O O O O O Si Si O O Si O O O O Hf O Hf O Hf O O O O O O O Hf O O O O Hf O Hf Hf Hf Hf Hf O O O O O O O O Hf Hf O O O O O O O O Hf Hf O O Hf O Hf O O Hf O Hf O Hf O O Hf O Hf O Hf Hf O Hf O O O O Mo O O O Ge Mo O O O Mo Ge O O O O O Ge Ge O O O O Mo O O O", "tags": "1110001101110111100011001101110100101100111100011110000000010000010000011221121111111212211212212211222212111121112221121222222221121121221211221111111111111111111111111111", "positions_angstrom": [[8.735, 6.282, 11.925], [2.878, 1.716, 12.391], [6.584, 2.525, 9.98], [8.991, 2.382, 6.417], [5.299, 9.043, 7.316], [9.316, 6.219, 5.331], [1.886, 1.027, 13.5], [9.413, 1.952, 11.058], [4.609, 7.704, 7.899], [1.374, 3.676, 11.202], [7.198, 3.825, 10.739], [1.777, 9.601, 9.812], [9.418, 9.768, 7.678], [10.095, 6.358, 14.46], [7.212, 5.093, 9.726], [0.728, 10.448, 16.707], [4.212, 5.265, 9.77], [3.86, 3.095, 8.204], [1.38, 1.75, 6.776], [6.755, 5.609, 5.323], [2.534, 3.291, 12.269], [4.612, 7.75, 9.516], [10.026, 8.776, 5.33], [5.055, 3.831, 6.064], [6.653, 4.455, 12.127], [8.861, 1.117, 9.797], [8.08, 2.36, 7.771], [4.72, 6.583, 10.643], [10.188, 6.09, 11.22], [0.79, 7.316, 11.291], [10.437, 7.407, 7.528], [8.708, 3.392, 11.116], [5.292, 5.45, 5.997], [2.692, 6.386, 6.348], [2.489, 0.537, 9.424], [8.342, 5.941, 8.957], [6.17, 6.83, 11.394], [9.8, 5.748, 9.676], [0.071, 2.704, 6.689], [8.96, 0.892, 5.712], [1.93, 4.08, 9.747], [0.852, 10.304, 13.704], [0.498, 4.851, 11.852], [0.739, 8.896, 10.858], [9.948, 10.167, 6.18], [8.339, 5.241, 7.516], [8.464, 3.611, 5.498], [7.506, 1.545, 9.018], [8.948, 0.982, 12.266], [0.619, 9.752, 12.205], [4.379, 1.501, 12.966], [4.161, 2.634, 6.682], [5.199, 0.071, 7.831], [8.218, 5.172, 5.897], [0.951, 0.298, 6.178], [2.693, 2.35, 6.01], [10.4, 7.28, 5.898], [2.547, 5.174, 7.441], [3.906, 0.121, 8.809], [9.884, 8.909, 10.011], [8.208, 7.57, 8.797], [5.4, 6.366, 7.364], [3.919, 6.022, 5.314], [6.625, 0.3, 8.538], [1.715, 1.569, 8.339], [2.81, 1.189, 10.863], [4.995, 1.237, 6.705], [9.597, 8.398, 8.528], [3.162, 4.442, 8.769], [3.12, 7.67, 7.242], [1.366, 6.71, 5.496], [7.187, 6.01, 12.372], [0.21, 3.401, 20.885], [1.765, 10.262, 24.455], [1.766, 6.764, 24.459], [2.398, 6.635, 14.083], [1.349, 5.08, 20.42], [1.764, 3.262, 24.455], [4.445, 4.939, 20.156], [8.886, 6.472, 18.919], [4.049, 1.466, 20.328], [7.721, 8.477, 19.995], [2.833, 3.561, 20.437], [5.474, 6.75, 20.742], [3.357, 9.272, 17.363], [4.17, 5.015, 22.446], [5.243, 8.32, 18.769], [9.42, 5.02, 22.444], [2.916, 8.513, 24.031], [2.977, 10.164, 20.155], [0.286, 6.738, 20.834], [9.424, 8.512, 22.446], [10.374, 10.327, 20.758], [2.913, 1.513, 24.028], [6.691, 1.515, 22.642], [9.872, 8.419, 20.058], [0.33, 10.262, 22.926], [5.581, 6.764, 22.93], [3.978, 8.348, 20.33], [6.844, 6.936, 18.96], [9.417, 1.519, 22.443], [1.445, 5.015, 22.641], [9.456, 10.266, 24.394], [9.454, 3.267, 24.395], [2.968, 6.452, 20.223], [9.458, 6.764, 24.401], [5.448, 3.217, 20.729], [3.75, 6.71, 11.951], [1.958, 10.212, 18.298], [9.858, 1.739, 20.168], [6.695, 5.016, 22.64], [8.678, 8.798, 13.232], [5.374, 10.133, 20.83], [5.529, 1.384, 19.093], [4.166, 1.514, 22.445], [7.017, 6.764, 24.458], [4.207, 10.265, 24.403], [1.019, 8.642, 18.981], [6.769, 2.974, 18.846], [8.162, 1.515, 24.027], [0.755, 1.809, 18.758], [4.207, 6.762, 24.399], [8.166, 8.513, 24.03], [1.45, 8.514, 22.639], [2.913, 5.012, 24.029], [7.014, 3.266, 24.456], [6.697, 8.513, 22.641], [5.577, 3.265, 22.929], [7.016, 10.263, 24.456], [5.132, 8.831, 16.603], [4.753, 7.702, 14.955], [5.578, 10.263, 22.93], [6.815, 7.343, 16.922], [1.301, 6.851, 16.647], [0.328, 3.265, 22.926], [7.321, 1.609, 14.304], [8.164, 5.015, 24.029], [1.442, 1.514, 22.639], [6.83, 10.221, 19.336], [0.33, 6.765, 22.93], [6.148, 4.978, 18.916], [8.24, 6.714, 15.532], [4.172, 8.52, 22.448], [4.204, 3.264, 24.398], [7.778, 9.934, 15.395], [9.989, 0.207, 14.489], [9.498, 10.069, 16.581], [8.744, 1.232, 16.774], [9.539, 8.269, 15.988], [8.827, 5.088, 16.535], [3.808, 7.565, 13.485], [8.12, 10.39, 13.48], [6.46, 2.572, 16.947], [5.062, 10.476, 15.337], [3.158, 1.628, 18.371], [0.982, 7.268, 15.036], [4.859, 10.469, 13.608], [0.468, 2.312, 11.047], [8.745, 3.551, 18.942], [1.838, 3.071, 16.389], [3.466, 4.402, 18.222], [7.136, 6.342, 13.953], [9.438, 4.966, 18.162], [7.063, 1.224, 15.961], [1.421, 9.045, 14.6], [7.94, 1.337, 19.71], [6.46, 10.246, 17.437], [3.727, 9.264, 12.968], [2.164, 3.151, 18.021], [6.4, 10.042, 12.886], [0.694, 4.683, 18.507], [9.135, 9.628, 18.3]]}, "run_times": ["melt and quench of 2 cells with the learned potential PET-MAD, 64 runs (172 atoms): 2,213 to 8,244 s each on 4 vCPUs (AMD EPYC, Intel Xeon).", "r²SCAN relaxation, 128 runs (172 atoms): 115 to 1,035 s each on 16 vCPUs (AMD EPYC, Intel Xeon).", "HSE06 single point, 4 runs (172 atoms): 483 to 725 s each on 16 vCPUs (AMD EPYC, Intel Xeon)."]}